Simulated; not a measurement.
{"formula": "TlCd2InCl8", "space_group": "C2/m", "property": "point defect", "of": {"defect": "In vacancy"}, "method": {"name": "r²SCAN+rVV10 supercell at one k-point, searched from several starting structures in PBEsol, corrected for its size, and set against HSE06's band edges", "program": "VASP 6.6.1, with our DFT code for the band edges and the permittivity, and pydefect 0.10.1 for the correction"}, "notes": ["Charges from +1 to −3 were calculated, in a supercell of 48 atoms whose images lie 11.4 Å apart. There, at one mean-value k-point, away from Γ, VASP relaxed 14 defect structures with PBEsol, and then, with r²SCAN+rVV10, the best at each charge that the defect held. A relaxation stops, often at its first step in the second functional, once it is predicted to gain under 4 meV more in the first or 8 meV in the second, and that gain is counted. One that runs out of steps may have up to 50 meV left. The size correction (after Kumagai and Oba) uses a static permittivity taken as 8.2 to 13.1 by axis. In our DFT code's perturbation theory with r²SCAN a polar vibration is too near zero in frequency to fix the permittivity, and that vibration is taken as real and very soft.", "The remaining notes are on the crystal's structure and ground state.", "Without spin–orbit coupling, the gap in r²SCAN+rVV10 of a halide of Tl or Pb is typically about 10% too narrow."], "caution": "Some of these results are doubtful; see the notes after them.", "values": {"stable_charges": null, "transition_levels": null, "formation_energy_with_fermi_level_at_valence_band_top_eV": null, "formation_energy_with_fermi_level_in_mid_gap_eV": null}, "structure": {"cell": {"a": 9.619, "b": 7.914, "c": 8.866, "beta": 103.64}, "sites": [["Tl", "2a", 0, 0, 0], ["Cd", "4i", 0.436, 0, 0.7664], ["In", "2c", 0, 0, 0.5], ["Cl", "4i", 0.2605, 0, 0.5003], ["Cl", "4i", 0.324, 0, 0.991], ["Cl", "8j", 0.0509, 0.2201, 0.7141]], "relaxed_in": "r²SCAN+rVV10", "starting_structure": "a calculated one from the Alexandria database"}, "ground_state": {"method": "r²SCAN+rVV10", "program": "our DFT code", "energy_above_hull_meV_per_atom": 82, "magnetic_order": "none"}, "notes_on_the_results": {"notes": ["The band edges are HSE06's, by our DFT code, 3.6 eV apart. Aligned by the mean electrostatic potential, HSE06's valence-band top lies 0.38 eV below r²SCAN+rVV10's, and its conduction-band bottom 0.24 eV above r²SCAN+rVV10's, whose gap is 2.96 eV with the supercell's settings. These values leave out spin–orbit coupling, which hardly changes the ground state's gap. Unless it is said below, a deep level stays put while those edges move, so its depth changes by that edge's shift.", "The defect's levels aren't settled, since at a charge of +1, −1 and −3 the whole cell rearranged. Started from the same rearrangement, the perfect supercell gains nothing that matters in PBEsol, so the rearrangement is the defect's own, and reaches too far for this cell.", "These further numbers aren't settled. States at a charge of +1, −1 and −3 aren't counted, since the whole cell rearranged. If they are counted, then by r²SCAN+rVV10's own states, at +1, −1 and −3, (+1/−1) lies 0.07 eV above the valence-band top, and (−1/−3) lies 1.02 eV above the valence-band top. The formation energy in mid-gap is then 1.37 eV, under the conditions of growth that favour the defect most."], "on_the_method": {"known_error": "This sort of defect wasn't checked systematically, but donors' levels deeper than 0.1 eV were 0.4 eV from measured ones on average, and anion vacancies' 0.6 eV; formation energies were 0.5 eV off for Schottky and Frenkel pairs, nearly all in halides, and a like calculation of neutral oxygen vacancies was 0.8 eV off."}}, "run_times": {"this_property": ["Our DFT code, r²SCAN single point, 2 runs (12 atoms): 9 s (30 k-points) and 20 s (128 k-points) on 4 vCPUs (Intel Xeon).", "Our DFT code, r²SCAN single point with band energies (12 atoms, 30 k-points, bands at 78 k-points): 11 s on 16 vCPUs (Intel Xeon).", "Our DFT code, r²SCAN single point with band energies, 3 runs (12 atoms): from 13 s (30 k-points, bands at 25 k-points) to 14 s (75 k-points, bands at 4 k-points) on 4 vCPUs (Intel Xeon), summing to 40 s.", "Our DFT code, HSE06 single point with band energies (12 atoms, 30 k-points, bands at 2 k-points): 91 s on 16 vCPUs (Intel Xeon).", "Our DFT code, r²SCAN DFPT Γ-point phonons, permittivity and Born charges with their ground state (12 atoms, 30 k-points, further k-points of its own for the field's response): 49 s on 16 vCPUs (Intel Xeon).", "pydefect, finite-size charge corrections, 16 runs: 2 to 3 s each on 4 vCPUs, summing to 43 s.", "Its runs, timed or not, include those on the perfect crystal, and any on an element, but not those behind its hull of competing phases."]}}